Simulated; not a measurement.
{"formula": "ZnSb2O3Cl2", "space_group": "Pnma", "property": "band gap", "method": {"name": "HSE06, without phonons or spin–orbit coupling, but for the values that name the coupling", "program": "dft", "known_error": "In our tests on crystals other than halides to which it gave 4 to 6 eV, HSE06 missed 14 measured band gaps by 0.4 eV on average, nearly always too narrow, and 28 edges of absorption by as much, either way."}, "notes": ["HSE06's band edges were sought on its k-mesh, at points where the ground state's bands lie at or near their edges, and where its own levels pointed to a narrower gap. So a place that symmetry doesn't fix is usually taken from those bands, and is only rough.", "The change that spin–orbit coupling makes to the gap is from HSE06 made self-consistent with it.", "Coordinates of k are in the reciprocal axes of the conventional cell."], "values": {"band_gap_eV": 4.99, "gap_type": "indirect", "valence_top_at": "near k = (0, 0, 0.2)", "conduction_bottom_at": "near k = (0, 0, 0.4)", "least_direct_gap_eV": 5.02, "least_direct_gap_at": "near k = (0, 0, 0.4)", "band_gap_with_spin_orbit_eV": 4.95, "least_direct_gap_with_spin_orbit_eV": 4.98}, "structure": {"cell": {"a": 16.98, "b": 5.546, "c": 6.44}, "sites": [["Zn", "4c", 0.0902, 0.25, 0.0206], ["Sb", "4c", 0.2428, 0.25, 0.7542], ["Sb", "4c", 0.3854, 0.25, 0.1807], ["O", "4c", 0.2836, 0.25, 0.0373], ["O", "8d", 0.1591, 0.0167, 0.8542], ["Cl", "4c", 0.1222, 0.25, 0.3584], ["Cl", "4c", 0.4713, 0.25, 0.6328]], "relaxed_in": "r²SCAN+rVV10", "starting_structure": "a measured one from the Crystallography Open Database"}, "ground_state": {"method": "r²SCAN+rVV10", "program": "dft", "energy_above_hull_meV_per_atom": 0, "band_gap_eV": 4.24, "band_gap_with_spin_orbit_eV": 4.2, "magnetic_order": "none"}, "notes_on_the_results": {"notes": ["At their nearest, the two edges' k-points lie 0.20 Å⁻¹ apart."]}, "run_times": {"this_property": ["HSE06 single point with band energies, 2 runs (32 atoms): 24 s (9 k-points, bands at 2 k-points) and 36 s (12 k-points, bands at 8 k-points) on 16 vCPUs (AMD EPYC).", "HSE06+SOC single point with band energies (32 atoms, 9 k-points, bands at 2 k-points): 95 s on 32 vCPUs (AMD EPYC).", "Together these used 67 vCPU-minutes."]}}